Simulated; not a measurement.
{"material": "ZrN on Si(111)", "family": "metallic compounds on silicon and germanium", "design": {"semiconductor": "Si", "face": "(111)", "contact": "ZrN"}, "name": "ZrN on Si(111)", "semiconductor": "Si", "semiconductor_face": "(111)", "contact": "ZrN", "contact_structure": "rock salt", "contact_space_group": "Fm-3m", "spin": "none, so any magnetic order is left out", "terminating_element": null, "segregated_element": null, "method": "Periodic cells of alternating semiconductor and contact, each with two interfaces and its own orientation of the contact, which takes the strain. The learned potential PET-MAD chose each cell's endings and arrangement. Our DFT code then relaxed all but the semiconductor's middle in r²SCAN (PAW, 480 eV). A barrier joins r²SCAN's Fermi level to the bulk's HSE06 band edges through the electrostatic potential in that middle, with spin–orbit coupling in the valence edge. It and the interface energy are means of the cell's two interfaces. The interface energy is against the bulk semiconductor and the strained contact, whose strain energy is the learned potential's, at the chemical potentials given, which are in the middle of any range that is left free, and against the pure element for any added atoms. That with no reservoir has each cell at the potentials that favour it least, of those that the two crystals allow. A relaxation has settled once its forces are under 0.12 eV/Å and the next step promises under 0.03 eV, or once they are under 0.35 eV/Å and two steps have gained under 0.03 eV.", "check_against_measurements": {"summary": "This method failed its comparison with measurements on such contacts. Against published barriers of 12 compound contacts on Si and Ge, half of them sputtered nitrides and most with one reading, it was 0.30 eV off (root mean square). The difference between two contacts was 0.36 eV off, which is worse than the 0.26 eV of predicting none, and had the right sign in only 7 of 18 pairs that differ by 0.2 eV or more. Three of the nitrides, including the worst miss, had an amorphous layer at the interface, which the calculation lacks, but it fails without them too. SiGe and interface energies are unchecked. So these values are this method's, and aren't known to be a real contact's.", "properties": {}}, "notes": ["every interface is clean and at 0 K; the search lets the outer 3 to 4 Å of each crystal mix, which for a reactive metal can take up most or all of the contact, as that may be only 11 Å thick", "the search is short and can miss the lowest arrangement, and the barriers have no image lowering or band bending", "the k-mesh is shifted to leave out the zone's centre, so states at a band's very edge aren't sampled; a negative barrier means that the Fermi level lies in the band, and its size is rough", "VASP supplied the band edges' small steps from the k-mesh to the true extrema, and the spin–orbit shift"], "electron_barrier_eV": 0.83, "hole_barrier_eV": 0.29, "hse06_band_gap_eV": 1.12, "interface_energy_J_per_m2": 1.48, "interface_energy_with_no_reservoir_J_per_m2": 1.89, "values_are": "means over the cells", "cells_without_a_result": 0, "barrier_standard_error_eV": 0.1, "barrier_standard_error_is": "from the 0.14 eV by which such a contact's cells usually scatter", "chemical_potentials_against_the_elements_eV": {"Si": 0.0, "Zr": -1.94, "N": -1.94}, "cells": [{"contact_face": "(100)", "contact_strains_percent": [2.7, -1.1], "area_angstrom2": 64.1, "formula": "N36Si80Zr36", "electron_barrier_eV": 0.83, "hole_barrier_eV": 0.29, "interface_energy_J_per_m2": 1.45, "k_mesh": [4, 4, 1], "largest_force_eV_per_angstrom": 0.086, "relaxation_settled": true, "thickest_mixed_layer_angstrom": 0.0, "contact_atoms": 72, "contact_atoms_over_3.6_angstrom_from_the_semiconductors": 48, "structure_from_the_learned_potential": {"lattice_angstrom": [[0.0, 6.662, 0.0], [-9.616, -3.331, 0.0], [2.907, 3.731, 39.959]], "species": ["N", "N", "N", "Zr", "Zr", "Zr", "Zr", "Zr", "Zr", "N", "N", "N", "N", "N", "N", "N", "N", "N", "Zr", "Zr", "Zr", "Zr", "Zr", "Zr", "Si", "Si", "Si", "Si", "Si", "Si", "Si", "Si", "Si", "Si", "Si", "Si", "Si", "Si", "Si", "Si", "Si", "Si", "Si", "Si", "Si", "Si", "Si", "Si", "Si", "Si", "Si", "Si", "Si", "Si", "Si", "Si", "Si", "Si", "Si", "Si", "Si", "Si", "Si", "Si", "Si", "Si", "Si", "Si", "Si", "Si", "Si", "Si", "Si", "Si", "Si", "Si", "Si", "Si", "Si", "Si", "Si", "Si", "Si", "Si", "Si", "Si", "Si", "Si", "Si", "Si", "Si", "Si", "Si", "Si", "Si", "Si", "Si", "Si", "Si", "Si", "Si", "Si", "Si", "Si", "Zr", "Zr", "Zr", "Zr", "Zr", "Zr", "N", "N", "N", "N", "N", "N", "N", "N", "N", "Zr", "Zr", "Zr", "Zr", "Zr", "Zr", "N", "N", "N", "N", "N", "N", "N", "N", "N", "Zr", "Zr", "Zr", "Zr", "Zr", "Zr", "N", "N", "N", "N", "N", "N", "Zr", "Zr", "Zr", "Zr", "Zr", "Zr"], "cartesian_positions_angstrom": [[-1.967, 5.633, -16.512], [-5.178, -1.029, -16.492], [-8.372, 2.302, -16.484], [-6.778, 3.969, -16.549], [-6.776, 0.639, -16.546], [-0.373, 0.645, -16.546], [-3.566, 0.647, -16.544], [-0.373, 3.962, -16.543], [-3.568, 3.962, -16.544], [-8.387, -1.027, -16.438], [-5.164, 2.303, -16.429], [-1.968, 2.303, -16.407], [-0.361, 0.592, -14.34], [-3.573, 0.59, -14.338], [-6.774, 0.632, -14.336], [-6.778, 3.976, -14.337], [-0.36, 4.008, -14.322], [-3.574, 4.009, -14.321], [-1.968, 5.636, -14.24], [-5.177, -1.024, -14.225], [-8.375, 2.309, -14.218], [-8.39, -1.022, -14.173], [-5.159, 2.308, -14.157], [-1.969, 2.308, -14.073], [-0.005, 2.229, -11.46], [-3.828, 2.232, -11.461], [-7.693, 2.257, -11.446], [-5.749, -1.065, -11.439], [-1.917, 5.624, -11.422], [-1.915, 3.396, -10.653], [-5.754, 3.374, -10.646], [-7.695, 0.038, -10.639], [-9.6, -3.301, -10.589], [-3.843, 0.035, -10.581], [-5.752, 3.326, -8.273], [-1.919, 3.325, -8.274], [-7.7, -0.006, -8.269], [-9.605, 3.335, -8.241], [-3.846, 0.006, -8.236], [-3.837, 4.44, -7.466], [-0.0, 4.439, -7.466], [-7.677, -2.224, -7.464], [-5.776, 1.11, -7.464], [-1.917, 1.112, -7.457], [-7.693, -2.221, -5.104], [-3.846, 4.442, -5.104], [-5.77, 1.11, -5.104], [0.0, 4.442, -5.104], [-1.923, 1.11, -5.104], [-5.77, -1.11, -4.318], [-1.923, 5.552, -4.318], [-3.846, 2.221, -4.318], [-7.693, 2.221, -4.318], [0.0, 2.221, -4.318], [-5.77, -1.11, -1.963], [-1.923, 5.552, -1.963], [-3.846, 2.221, -1.963], [-7.693, 2.221, -1.963], [0.0, 2.221, -1.963], [-3.846, 0.0, -1.178], [0.0, 6.662, -1.178], [-1.923, 3.331, -1.178], [-5.77, 3.331, -1.178], [-7.693, 0.0, -1.178], [-3.846, 0.0, 1.178], [0.0, 6.662, 1.178], [-1.923, 3.331, 1.178], [-5.77, 3.331, 1.178], [-7.693, 0.0, 1.178], [-1.923, 1.11, 1.963], [-7.693, -2.221, 1.963], [0.0, 4.442, 1.963], [-3.846, 4.442, 1.963], [-5.77, 1.11, 1.963], [-1.923, 1.11, 4.318], [-7.693, -2.221, 4.318], [0.0, 4.442, 4.318], [-3.846, 4.442, 4.318], [-5.77, 1.11, 4.318], [0.0, 2.221, 5.104], [-5.77, -1.11, 5.104], [-7.693, 2.221, 5.104], [-1.923, 5.552, 5.104], [-3.846, 2.221, 5.104], [-3.852, 2.216, 7.457], [-9.611, -1.11, 7.463], [-7.709, 2.222, 7.463], [-1.933, 5.552, 7.465], [-5.774, -1.109, 7.464], [-5.78, 3.326, 8.235], [-1.925, 3.324, 8.235], [-0.018, 0.004, 8.268], [-7.689, 0.006, 8.27], [-3.853, 0.003, 8.271], [-5.786, 3.298, 10.58], [-1.927, 3.3, 10.581], [-0.02, 6.621, 10.638], [-7.698, -0.042, 10.641], [-3.858, -0.067, 10.649], [-3.858, 4.368, 11.426], [-7.694, -2.265, 11.443], [-0.023, 4.402, 11.447], [-5.771, 1.1, 11.457], [-1.947, 1.102, 11.457], [-3.873, 1.031, 14.07], [-7.064, 1.032, 14.16], [-0.68, 1.031, 14.16], [-0.662, 4.364, 14.221], [-7.083, -2.299, 14.222], [-3.872, 4.367, 14.242], [-5.476, -0.67, 14.313], [-2.262, -0.668, 14.315], [-8.679, -0.632, 14.328], [-8.677, 2.702, 14.331], [-2.263, 2.746, 14.332], [-5.477, 2.748, 14.333], [-3.87, 1.036, 16.406], [-7.067, 1.036, 16.431], [-0.673, 1.037, 16.434], [-5.469, -0.622, 16.542], [-2.273, -0.622, 16.543], [-5.47, 2.695, 16.544], [-2.275, 2.694, 16.543], [-8.68, -0.629, 16.544], [-8.679, 2.702, 16.547], [-0.658, 4.368, 16.486], [-7.08, -2.294, 16.489], [-3.869, 4.368, 16.511], [-2.266, -0.63, 18.845], [-5.471, -0.63, 18.84], [-8.677, -0.629, 18.84], [-2.266, 2.703, 18.841], [-5.47, 2.703, 18.847], [-8.676, 2.702, 18.85], [-3.87, 4.369, 18.84], [-7.078, -2.295, 18.838], [-0.668, 1.035, 18.834], [-3.87, 1.036, 18.834], [-7.073, 1.038, 18.833], [-0.662, 4.37, 18.838], [-3.868, 1.038, 21.106], [-7.074, 1.036, 21.11], [-0.662, 4.367, 21.116], [-3.868, 4.368, 21.116], [-7.074, -2.293, 21.117], [-0.662, 1.038, 21.112], [-5.47, -0.627, 21.12], [-8.678, -0.629, 21.118], [-2.269, 2.702, 21.12], [-5.475, 2.702, 21.124], [-8.678, 2.704, 21.123], [-2.265, -0.626, 21.124]]}, "structure_relaxed_in_r2scan": {"lattice_angstrom": [[0.0, 6.662, 0.0], [-9.616, -3.331, 0.0], [2.909, 3.735, 39.846]], "species": ["N", "N", "N", "Zr", "Zr", "Zr", "Zr", "Zr", "Zr", "N", "N", "N", "N", "N", "N", "N", "N", "N", "Zr", "Zr", "Zr", "Zr", "Zr", "Zr", "Si", "Si", "Si", "Si", "Si", "Si", "Si", "Si", "Si", "Si", "Si", "Si", "Si", "Si", "Si", "Si", "Si", "Si", "Si", "Si", "Si", "Si", "Si", "Si", "Si", "Si", "Si", "Si", "Si", "Si", "Si", "Si", "Si", "Si", "Si", "Si", "Si", "Si", "Si", "Si", "Si", "Si", "Si", "Si", "Si", "Si", "Si", "Si", "Si", "Si", "Si", "Si", "Si", "Si", "Si", "Si", "Si", "Si", "Si", "Si", "Si", "Si", "Si", "Si", "Si", "Si", "Si", "Si", "Si", "Si", "Si", "Si", "Si", "Si", "Si", "Si", "Si", "Si", "Si", "Si", "Zr", "Zr", "Zr", "Zr", "Zr", "Zr", "N", "N", "N", "N", "N", "N", "N", "N", "N", "Zr", "Zr", "Zr", "Zr", "Zr", "Zr", "N", "N", "N", "N", "N", "N", "N", "N", "N", "Zr", "Zr", "Zr", "Zr", "Zr", "Zr", "N", "N", "N", "N", "N", "N", "Zr", "Zr", "Zr", "Zr", "Zr", "Zr"], "cartesian_positions_angstrom": [[-1.97, 5.634, -16.466], [-5.178, -1.027, -16.449], [-8.377, 2.299, -16.442], [-6.777, 3.968, -16.5], [-6.776, 0.64, -16.493], [-0.376, 0.648, -16.49], [-3.57, 0.649, -16.486], [-0.369, 3.958, -16.492], [-3.564, 3.955, -16.493], [-8.386, -1.028, -16.388], [-5.17, 2.298, -16.377], [-1.97, 2.3, -16.348], [-0.364, 0.583, -14.293], [-3.571, 0.58, -14.291], [-6.775, 0.628, -14.3], [-6.781, 3.97, -14.302], [-0.364, 4.009, -14.284], [-3.578, 4.01, -14.281], [-1.968, 5.631, -14.166], [-5.185, -1.034, -14.151], [-8.367, 2.301, -14.147], [-8.399, -1.03, -14.088], [-5.158, 2.306, -14.067], [-1.97, 2.308, -13.982], [-0.025, 2.24, -11.458], [-3.822, 2.234, -11.459], [-7.68, 2.269, -11.427], [-5.771, -1.054, -11.418], [-1.924, 5.622, -11.394], [-1.925, 3.392, -10.644], [-5.752, 3.384, -10.649], [-7.707, 0.051, -10.645], [-9.611, -3.286, -10.604], [-3.85, 0.046, -10.59], [-5.753, 3.332, -8.268], [-1.922, 3.33, -8.262], [-7.704, 0.0, -8.268], [-9.606, 3.346, -8.243], [-3.849, 0.017, -8.236], [-3.842, 4.448, -7.476], [-0.003, 4.447, -7.478], [-7.681, -2.217, -7.476], [-5.78, 1.116, -7.475], [-1.92, 1.117, -7.467], [-7.693, -2.221, -5.104], [-3.846, 4.442, -5.104], [-5.77, 1.11, -5.104], [0.0, 4.442, -5.104], [-1.923, 1.11, -5.104], [-5.77, -1.11, -4.318], [-1.923, 5.552, -4.318], [-3.846, 2.221, -4.318], [-7.693, 2.221, -4.318], [0.0, 2.221, -4.318], [-5.77, -1.11, -1.963], [-1.923, 5.552, -1.963], [-3.846, 2.221, -1.963], [-7.693, 2.221, -1.963], [0.0, 2.221, -1.963], [-3.846, 0.0, -1.178], [0.0, 6.662, -1.178], [-1.923, 3.331, -1.178], [-5.77, 3.331, -1.178], [-7.693, 0.0, -1.178], [-3.846, 0.0, 1.178], [0.0, 6.662, 1.178], [-1.923, 3.331, 1.178], [-5.77, 3.331, 1.178], [-7.693, 0.0, 1.178], [-1.923, 1.11, 1.963], [-7.693, -2.221, 1.963], [0.0, 4.442, 1.963], [-3.846, 4.442, 1.963], [-5.77, 1.11, 1.963], [-1.923, 1.11, 4.318], [-7.693, -2.221, 4.318], [0.0, 4.442, 4.318], [-3.846, 4.442, 4.318], [-5.77, 1.11, 4.318], [0.0, 2.221, 5.104], [-5.77, -1.11, 5.104], [-7.693, 2.221, 5.104], [-1.923, 5.552, 5.104], [-3.846, 2.221, 5.104], [-3.848, 2.214, 7.469], [-9.607, -1.116, 7.479], [-7.706, 2.216, 7.477], [-1.929, 5.546, 7.479], [-5.769, -1.116, 7.48], [-5.778, 3.315, 8.246], [-1.92, 3.316, 8.247], [-0.017, -0.002, 8.274], [-7.682, 0.0, 8.275], [-3.85, 0.001, 8.268], [-5.773, 3.287, 10.606], [-1.92, 3.287, 10.606], [-0.016, 6.612, 10.658], [-7.68, -0.052, 10.656], [-3.848, -0.06, 10.653], [-3.848, 4.373, 11.409], [-7.7, -2.273, 11.435], [0.005, 4.391, 11.437], [-5.748, 1.095, 11.47], [-1.951, 1.097, 11.471], [-3.871, 1.031, 14.002], [-7.054, 1.036, 14.096], [-0.685, 1.032, 14.102], [-0.652, 4.372, 14.166], [-7.089, -2.293, 14.169], [-3.871, 4.37, 14.186], [-5.474, -0.672, 14.304], [-2.261, -0.67, 14.306], [-8.68, -0.631, 14.32], [-8.677, 2.707, 14.325], [-2.268, 2.755, 14.315], [-5.476, 2.756, 14.313], [-3.87, 1.038, 16.372], [-7.07, 1.036, 16.404], [-0.67, 1.04, 16.408], [-5.47, -0.619, 16.514], [-2.275, -0.619, 16.517], [-5.464, 2.69, 16.512], [-2.269, 2.69, 16.51], [-8.678, -0.631, 16.516], [-8.676, 2.7, 16.522], [-0.661, 4.365, 16.467], [-7.077, -2.293, 16.47], [-3.869, 4.366, 16.489], [-2.27, -0.633, 18.801], [-5.476, -0.633, 18.797], [-8.679, -0.628, 18.801], [-2.264, 2.708, 18.797], [-5.468, 2.707, 18.802], [-8.676, 2.702, 18.806], [-3.87, 4.369, 18.806], [-7.078, -2.296, 18.809], [-0.668, 1.034, 18.807], [-3.869, 1.037, 18.809], [-7.069, 1.039, 18.804], [-0.661, 4.371, 18.809], [-3.87, 1.04, 21.068], [-7.078, 1.034, 21.071], [-0.666, 4.364, 21.077], [-3.868, 4.369, 21.072], [-7.071, -2.288, 21.076], [-0.66, 1.044, 21.074], [-5.468, -0.624, 21.065], [-8.676, -0.627, 21.068], [-2.269, 2.702, 21.065], [-5.477, 2.703, 21.07], [-8.678, 2.705, 21.067], [-2.262, -0.624, 21.068]]}}, {"contact_face": "(111)", "contact_strains_percent": [2.7, 2.7], "area_angstrom2": 38.4, "formula": "N22Si48Zr20", "electron_barrier_eV": 0.82, "hole_barrier_eV": 0.29, "interface_energy_J_per_m2": 1.51, "k_mesh": [6, 6, 1], "largest_force_eV_per_angstrom": 0.054, "relaxation_settled": true, "thickest_mixed_layer_angstrom": 0.0, "contact_atoms": 42, "contact_atoms_over_3.6_angstrom_from_the_semiconductors": 28, "structure_from_the_learned_potential": {"lattice_angstrom": [[0.0, 6.662, 0.0], [-5.77, -3.331, 0.0], [-0.981, 1.658, 38.938]], "species": ["N", "N", "N", "N", "Zr", "Zr", "Zr", "Zr", "N", "N", "N", "Si", "Si", "Si", "Si", "Si", "Si", "Si", "Si", "Si", "Si", "Si", "Si", "Si", "Si", "Si", "Si", "Si", "Si", "Si", "Si", "Si", "Si", "Si", "Si", "Si", "Si", "Si", "Si", "Si", "Si", "Si", "Si", "Si", "Si", "Si", "Si", "Si", "Si", "Si", "Si", "Si", "Si", "Si", "Si", "Si", "Si", "Si", "Si", "N", "N", "N", "Zr", "Zr", "Zr", "Zr", "N", "N", "N", "N", "Zr", "Zr", "Zr", "Zr", "N", "N", "N", "N", "Zr", "Zr", "Zr", "Zr", "N", "N", "N", "N", "Zr", "Zr", "Zr", "Zr"], "cartesian_positions_angstrom": [[-4.79, -1.646, -15.554], [-4.784, 1.658, -15.555], [-1.927, 0.003, -15.555], [-1.91, 3.336, -15.535], [-0.997, 1.684, -14.251], [-3.805, 3.371, -14.249], [-0.941, 4.956, -14.253], [-3.836, 0.006, -14.232], [-2.91, 1.702, -13.135], [-2.825, 5.018, -13.135], [-5.767, -0.041, -13.135], [-5.757, 3.339, -11.974], [-0.004, 2.482, -11.558], [-2.125, 5.418, -11.557], [-3.607, 2.111, -11.557], [-3.836, 0.004, -10.507], [-1.912, 3.337, -10.47], [-5.765, 3.333, -8.496], [-3.842, 0.002, -8.168], [-1.919, 3.334, -8.149], [-3.915, 4.403, -7.47], [-5.764, 1.196, -7.47], [-1.848, 1.071, -7.47], [-1.923, 1.11, -5.104], [-3.846, -2.221, -5.104], [0.0, 4.442, -5.104], [0.0, 2.221, -4.318], [-1.923, -1.11, -4.318], [-3.846, 2.221, -4.318], [0.0, 2.221, -1.963], [-1.923, -1.11, -1.963], [-3.846, 2.221, -1.963], [-3.846, 0.0, -1.178], [0.0, 6.662, -1.178], [-1.923, 3.331, -1.178], [-3.846, 0.0, 1.178], [0.0, 6.662, 1.178], [-1.923, 3.331, 1.178], [-1.923, 1.11, 1.963], [-3.846, -2.221, 1.963], [0.0, 4.442, 1.963], [-1.923, 1.11, 4.318], [-3.846, -2.221, 4.318], [0.0, 4.442, 4.318], [0.0, 2.221, 5.104], [-1.923, -1.11, 5.104], [-3.846, 2.221, 5.104], [-3.78, 2.262, 7.469], [-0.078, 2.262, 7.469], [-1.931, 5.468, 7.47], [-5.777, 3.33, 8.151], [-3.854, 0.0, 8.167], [-1.93, 3.331, 8.497], [-5.774, 3.331, 10.472], [-3.852, -0.0, 10.506], [-5.567, 1.248, 11.553], [-1.913, 0.859, 11.552], [-4.076, -2.108, 11.555], [-1.928, 3.33, 11.966], [-1.92, 0.047, 13.13], [-4.86, 1.648, 13.13], [-4.777, -1.696, 13.131], [-3.852, 0.003, 14.224], [-3.887, 3.3, 14.248], [-0.924, 1.656, 14.249], [-0.98, 5.046, 14.25], [-5.775, 3.332, 15.531], [-2.896, 1.65, 15.552], [-2.9, -1.653, 15.551], [-5.758, 0.003, 15.553], [-4.818, 1.659, 16.873], [-1.931, 3.332, 16.844], [-4.807, -1.664, 16.874], [-1.936, 0.007, 16.874], [-3.846, 3.33, 18.164], [-0.971, 4.992, 18.164], [-3.852, -0.001, 18.168], [-0.968, 1.67, 18.163], [-5.78, -0.001, 19.468], [-2.891, 1.667, 19.468], [-5.778, 3.332, 19.471], [-2.892, 4.996, 19.465], [-4.814, 1.665, 20.766], [-1.928, 3.324, 20.772], [-4.82, -1.666, 20.772], [-1.925, 0.003, 20.772], [-0.97, 1.665, 22.091], [-3.851, 0.007, 22.06], [-0.965, 4.99, 22.06], [-3.863, 3.33, 22.06]]}, "structure_relaxed_in_r2scan": {"lattice_angstrom": [[0.0, 6.662, 0.0], [-5.77, -3.331, 0.0], [-0.967, 1.687, 38.882]], "species": ["N", "N", "N", "N", "Zr", "Zr", "Zr", "Zr", "N", "N", "N", "Si", "Si", "Si", "Si", "Si", "Si", "Si", "Si", "Si", "Si", "Si", "Si", "Si", "Si", "Si", "Si", "Si", "Si", "Si", "Si", "Si", "Si", "Si", "Si", "Si", "Si", "Si", "Si", "Si", "Si", "Si", "Si", "Si", "Si", "Si", "Si", "Si", "Si", "Si", "Si", "Si", "Si", "Si", "Si", "Si", "Si", "Si", "Si", "N", "N", "N", "Zr", "Zr", "Zr", "Zr", "N", "N", "N", "N", "Zr", "Zr", "Zr", "Zr", "N", "N", "N", "N", "Zr", "Zr", "Zr", "Zr", "N", "N", "N", "N", "Zr", "Zr", "Zr", "Zr"], "cartesian_positions_angstrom": [[-4.793, -1.659, -15.525], [-4.791, 1.672, -15.524], [-1.915, 0.003, -15.523], [-1.913, 3.336, -15.532], [-0.989, 1.676, -14.229], [-3.806, 3.365, -14.218], [-0.943, 4.954, -14.249], [-3.836, -0.002, -14.225], [-2.918, 1.696, -13.138], [-2.834, 5.029, -13.134], [-5.756, -0.042, -13.135], [-5.76, 3.34, -11.91], [-0.004, 2.496, -11.546], [-2.134, 5.422, -11.547], [-3.616, 2.111, -11.551], [-3.842, 0.007, -10.483], [-1.921, 3.344, -10.464], [-5.771, 3.336, -8.444], [-3.85, 0.008, -8.153], [-1.927, 3.337, -8.144], [-3.902, 4.413, -7.47], [-5.77, 1.179, -7.469], [-1.865, 1.082, -7.472], [-1.923, 1.11, -5.104], [-3.846, -2.221, -5.104], [0.0, 4.442, -5.104], [0.0, 2.221, -4.318], [-1.923, -1.11, -4.318], [-3.846, 2.221, -4.318], [0.0, 2.221, -1.963], [-1.923, -1.11, -1.963], [-3.846, 2.221, -1.963], [-3.846, 0.0, -1.178], [0.0, 6.662, -1.178], [-1.923, 3.331, -1.178], [-3.846, 0.0, 1.178], [0.0, 6.662, 1.178], [-1.923, 3.331, 1.178], [-1.923, 1.11, 1.963], [-3.846, -2.221, 1.963], [0.0, 4.442, 1.963], [-1.923, 1.11, 4.318], [-3.846, -2.221, 4.318], [0.0, 4.442, 4.318], [0.0, 2.221, 5.104], [-1.923, -1.11, 5.104], [-3.846, 2.221, 5.104], [-3.791, 2.251, 7.472], [-0.057, 2.248, 7.473], [-1.925, 5.483, 7.471], [-5.767, 3.324, 8.148], [-3.843, -0.006, 8.157], [-1.921, 3.326, 8.445], [-5.77, 3.318, 10.47], [-3.849, -0.008, 10.488], [-5.556, 1.239, 11.554], [-1.918, 0.833, 11.554], [-4.075, -2.112, 11.558], [-1.931, 3.321, 11.918], [-1.935, 0.039, 13.143], [-4.857, 1.63, 13.142], [-4.772, -1.699, 13.146], [-3.856, -0.001, 14.235], [-3.886, 3.295, 14.228], [-0.934, 1.652, 14.239], [-0.979, 5.036, 14.258], [-5.779, 3.321, 15.542], [-2.899, 1.654, 15.536], [-2.9, -1.677, 15.534], [-5.776, -0.008, 15.534], [-4.814, 1.654, 16.853], [-1.926, 3.331, 16.843], [-4.802, -1.661, 16.843], [-1.938, 0.012, 16.855], [-3.852, 3.343, 18.162], [-0.966, 4.999, 18.162], [-3.849, 0.007, 18.171], [-0.962, 1.67, 18.163], [-5.776, 0.002, 19.45], [-2.886, 1.678, 19.445], [-5.78, 3.338, 19.446], [-2.882, 5.004, 19.449], [-4.811, 1.673, 20.725], [-1.929, 3.34, 20.733], [-4.808, -1.663, 20.734], [-1.925, 0.012, 20.733], [-0.966, 1.682, 22.053], [-3.847, 0.027, 22.041], [-0.954, 5.001, 22.039], [-3.859, 3.343, 22.052]]}}], "notes_on_the_results": {"notes": ["the search could add or remove atoms at the chemical potentials given, as if from a reservoir, and the interface energy includes what that gained; had the two crystals been their only source, with pure elements left over, the same cells would give 1.89 J/m², or less if those elements reacted in turn"]}, "run_times": ["structure search with the learned potential PET-MAD, 7 runs (90 to 213 atoms): 463 to 1,325 s each on 16 vCPUs (AMD EPYC, Intel Xeon).", "r²SCAN relaxation in our DFT code, 2 runs (90 to 152 atoms): 56 to 72 s each on 16 vCPUs (AMD EPYC, Intel Xeon).", "r²SCAN single point in our DFT code (152 atoms): 464 s on 16 vCPUs (AMD EPYC).", "r²SCAN single point in our DFT code (90 atoms): 125 s on 16 vCPUs (Intel Xeon)."]}